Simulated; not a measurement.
{"formula": "KNa2HgF8", "space_group": "P2/m", "property": "refractive index and optical absorption", "method": {"name": "r²SCAN by independent particles, moved to HSE06's gap, without excitons, local fields, phonons or spin–orbit coupling", "program": "dft", "known_error": "We have no test on magnets, and in our tests on 54 other crystals with direct gaps over 1.2 eV, it missed the refractive index measured below the gap by 3% on average."}, "notes": ["The onsets share the error of HSE06's gap. We have no test on such magnets, and in our tests on 44 magnetic insulators of 3d metals HSE06 missed the measured gap by 0.7 eV on average.", "The remaining notes are on the crystal's structure and ground state.", "The gap of a halide in r²SCAN is typically 25 to 35% too narrow, by our tests.", "r²SCAN can choose the wrong magnetic order, or give one to a crystal that really has none."], "caution": "Some of these results are doubtful; see the notes after them.", "values": {"refractive_index_at_long_wavelengths": 1.69, "electronic_permittivity": 2.86, "refractive_index_at_589_nm": 1.81, "refractive_index_at_589_nm_by_polarisation": {"at 21° from a": 1.68, "along b": 1.8, "at 23° from c": 1.95}, "birefringence_at_long_wavelengths": 0.203, "birefringence_at_589_nm": 0.278, "abbe_number": null, "onset_of_direct_absorption_at_1_per_μm_eV": 2.66, "onset_above_band_gap_eV": 0.01, "onset_of_direct_absorption_at_10_per_μm_eV": 2.68, "direct_absorption_at_589_nm_per_μm": 0, "efficiency_of_an_ideal_solar_cell_0.5_μm_thick_by_direct_absorption_percent": 4.2}, "structure": {"cell": {"a": 4.683, "b": 7.745, "c": 5.165, "beta": 92.04}, "sites": [["K", "1a", 0, 0, 0], ["Na", "2l", 0.5, 0.2735, 0.5], ["Hg", "1b", 0, 0.5, 0], ["F", "2m", 0.4782, 0, 0.3104], ["F", "2n", 0.3638, 0.5, 0.2414], ["F", "4o", 0.1252, 0.2958, 0.7672]], "relaxed_in": "r²SCAN", "starting_structure": "a calculated one from the Alexandria database"}, "ground_state": {"method": "r²SCAN", "program": "dft", "energy_above_hull_meV_per_atom": 26, "magnetic_order": "antiferromagnetic"}, "notes_on_the_results": {"notes": ["Every transition is moved up by 1.35 eV, which makes the least direct gap 2.66 eV, as in HSE06. That is also its band gap, to within 0.02 eV.", "The transition across r²SCAN's least direct gap is forbidden or nearly so: its Kane energy 2|p|²/m is under 0.01 eV. The first transition at that point whose mean Kane energy is 1 eV or more lies 2.23 eV higher. But absorption is strong just above that gap, so the transition across the least direct gap doesn't describe the edge.", "Some polarisation reaches 1 per μm at 2.66 eV, but from 2.78 to 3.31 eV none does, and only at 3.37 eV do they all. The first polarisation lies at 44° from c and the last at 44° from c, 88° apart. In between, the strongest absorption falls back to 0.00 per μm, at 2.90 eV.", "Up to 10 eV, the mean ε₂, smoothed by 0.1 eV, has peaks of 0.77 at 2.7 eV, 4.0 at 3.9 eV, 7.8 at 5.1 eV and 0.68 at 9.4 eV.", "The mean index rises by 0.1842 from 656 to 486 nm, for an Abbe number of 4.4, which doesn't count, since the crystal absorbs at or near those wavelengths.", "The mean indices, the absorption, its onsets and the efficiency are from n and k averaged over the three principal polarisations, whose permittivities are the eigenvalues of the complex tensor. The electronic permittivity is the mean of those eigenvalues in the static limit, and so needn't be the mean index squared.", "Sunlight (AM1.5G) offers 4.5 mA/cm² above the band gap of 2.65 eV, of which a film 500 nm thick on a mirror, with no reflection at its front, absorbs 2.0. With only the radiative loss of a perfect absorber with that gap, a film's efficiency would be 4.2%. That is as uncertain as the absorption near the edge.", "At photon energies where a polarisation has a negative ε₁ and an ε₂ under 0.05, it reflects light and hardly absorbs it, so its k counts as zero in the absorption, the onsets and the efficiency.", "The shift exceeds the gap that it corrects, so the strength of the absorption near the edge is uncertain. Where that absorption is strong, the index is uncertain too, even at long wavelengths. In a magnet one shift for all transitions is crude, and those within an ion's own shell, which colour many such crystals, are missing. If p, d or f levels of Hg form a band edge, spin–orbit coupling mixes them, which can brighten a weak or forbidden transition, though not one that parity forbids, and can shrink the spread between polarisations."]}, "run_times": {"this_property": ["HSE06 single point with band energies (24 atoms, 24 k-points, bands at 5 k-points, spin-polarised): 2.7 min on 16 vCPUs (Intel Xeon).", "r²SCAN single point with independent-particle optics, 2 runs (24 atoms, 108 k-points, spin-polarised): 5.7 min (1 k-point for the optics, 32 empty bands) and 57 min (78 empty bands, k·p interpolation between the k-points) on 4 vCPUs (Intel Xeon).", "Together these used 4.9 vCPU-hours."]}}